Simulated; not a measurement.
{"formula": "Rb3LiPb4", "space_group": "Cmcm", "property": "electric field gradients and quadrupole couplings", "method": {"name": "r²SCAN", "program": "dft", "known_error": "In our tests on 74 crystals, 83 quadrupole couplings of various elements lay typically 10% from the measured ones, and within 25% four times in five, though small ones can be far off."}, "notes": ["The gradients are for atoms at rest. Vzz is the tensor's principal value of largest size. A coupling is the size of eQVzz/h, for the isotope's tabulated quadrupole moment Q (Stone, IAEA, INDC(NDS)-0833, 2021). A site's number counts its element's sites in the structure's order.", "Spin–orbit coupling is left out, which can move the gradients at and beside Pb. In our tests it moved some heavy elements' by next to nothing, and Bi's in Bi₂Se₃ by over half.", "We haven't compared a gradient at Pb1 and Pb2 with measurement, so the known error doesn't cover it.", "The remaining notes are on the crystal's structure and ground state.", "Without spin–orbit coupling, the gap in r²SCAN of a compound of Pb, Bi or Po can be far wider than the real one, as it is in PbTe and Bi₂Te₃."], "caution": "Some of these results are doubtful; see the notes after them.", "structure": {"cell": {"a": 7.242, "b": 16.422, "c": 10.658}, "sites": [["Rb", "4c", 0, 0.2227, 0.25], ["Rb", "8f", 0, 0.3868, 0.5428], ["Li", "4a", 0, 0, 0], ["Pb", "8f", 0, 0.1671, 0.6069], ["Pb", "8g", 0.219, 0.9663, 0.25]], "relaxed_in": "r²SCAN", "starting_structure": "a calculated one from the Materials Project"}, "values": {"sites": {"Rb1": {"Vzz_1e21_V_per_m2": -0.99, "asymmetry": 0.53, "isotope": "87Rb", "quadrupole_coupling_size_MHz": 3.18, "highest_NQR_line_MHz": 1.67}, "Rb2": {"Vzz_1e21_V_per_m2": -2.59, "asymmetry": 0.34, "isotope": "87Rb", "quadrupole_coupling_size_MHz": 8.37, "highest_NQR_line_MHz": 4.26}, "Li": {"Vzz_1e21_V_per_m2": -0.142, "asymmetry": 0.03, "Vzz_axis": "at 36° to its shortest bond (to Pb)", "isotope": "7Li", "quadrupole_coupling_size_MHz": 0.137, "highest_NQR_line_MHz": 0.069}, "Pb1": {"Vzz_1e21_V_per_m2": 11.2, "asymmetry": 0.93}, "Pb2": {"Vzz_1e21_V_per_m2": 20.1, "asymmetry": 0.58}}}, "ground_state": {"method": "r²SCAN", "program": "dft", "energy_above_hull_meV_per_atom": 0, "magnetic_order": "none"}, "notes_on_the_results": {"notes": ["Among the atoms of Li, Vzz lies along 2 different directions.", "Where the asymmetry is near 1, Vzz's sign and axis say little."]}, "run_times": {"this_property": ["r²SCAN single point with electric field gradients (16 atoms, 72 k-points): 55 s on 4 vCPUs (Intel Xeon)."]}}